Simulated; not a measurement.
{"material": "amorphous Ga₂₃Ge₁₀Se₅₄S₁₃", "nominal_atomic_percent": {"Ga": 23.0, "Ge": 10.0, "S": 13.0, "Se": 54.0}, "how_its_cells_were_made": "A learned potential (a NEP) cooled 6 melts of about 100 atoms (starting temperature 1200 K) at 0.7 K/ps, under 0.3 GPa, and another, PET-MAD, annealed them. VASP, in r²SCAN+rVV10 without spin, then relaxed each glass's atoms and volume at 0 K. The melts were cooled under a load, which was chosen to bring six trial glasses near their measured densities. So fast a quench leaves more disorder than a real glass has, and the composition may really crystallise or unmix.", "cell": "Number 2 of 6. One cell's values scatter about the glass's.", "atoms_in_the_cell": {"Ga": 24, "Ge": 10, "S": 13, "Se": 55}, "structure": {"method": "A learned potential's quench, last relaxed in r²SCAN+rVV10 by our DFT code.", "cubic_cell_side_angstrom": 14.022, "positions_angstrom": {"Ga": [[9.11, 8.29, 4.72], [11.1, 7.28, 8.07], [7.05, 8.76, 1.59], [10.67, 9.48, 1.68], [7.92, 12.11, 11.3], [8.32, 11.74, 3.4], [3.97, 2.99, 12.43], [12.04, 0.46, 8.66], [8.99, 0.13, 8.18], [5.19, 12.44, 2.19], [9.57, 13.48, 0.5], [10.2, 3.79, 8.03], [0.48, 8.94, 2.01], [5.12, 9.4, 10.36], [1.02, 1.37, 13.85], [13.03, 4.45, 5.56], [9.55, 6.11, 1.93], [2.33, 10.43, 8.4], [5.11, 5.81, 5.38], [1.37, 7.79, 10.73], [12.77, 12.6, 1.65], [6.24, 0.12, 5.09], [10.36, 10.75, 8.97], [7.12, 1.67, 12.41]], "Ge": [[1.19, 1.26, 10.23], [4.68, 6.13, 11.48], [4.2, 7.02, 7.96], [2.13, 11.81, 0.9], [7.04, 2.78, 6.46], [0.8, 4.36, 11.96], [1.23, 13.82, 6.95], [0.61, 1.31, 3.38], [9.78, 3.02, 0.27], [1.9, 5.61, 3.88]], "S": [[10.18, 1.76, 9.27], [3.45, 8.12, 11.7], [4.06, 12.54, 0.23], [4.24, 4.91, 7.31], [9.04, 7.92, 7.04], [7.69, 13.54, 13.15], [2.54, 1.1, 12.09], [13.59, 2.99, 13.21], [2.13, 1.49, 1.77], [10.34, 6.48, 4.08], [5.77, 7.23, 9.62], [7.16, 13.4, 9.39], [9.08, 8.08, 0.72]], "Se": [[6.63, 11.7, 5.27], [10.77, 12.67, 7.46], [11.03, 3.29, 5.86], [13.24, 3.4, 3.12], [10.23, 11.73, 11.1], [4.12, 5.19, 3.31], [8.52, 0.99, 5.89], [12.47, 7.92, 1.34], [5.04, 8.11, 6.11], [0.01, 9.77, 11.26], [4.56, 11.16, 4.15], [5.64, 0.62, 2.91], [0.98, 11.46, 6.68], [9.41, 13.77, 2.86], [1.3, 7.96, 4.1], [2.75, 4.93, 13.22], [2.28, 0.9, 5.08], [7.48, 4.79, 5.05], [6.96, 8.05, 3.83], [1.89, 9.56, 0.23], [7.8, 4.4, 7.94], [13.42, 1.27, 6.93], [5.41, 2.16, 14.01], [1.82, 11.99, 3.27], [6.27, 6.2, 13.26], [8.45, 2.62, 2.25], [11.11, 4.92, 0.64], [1.89, 7.9, 8.35], [5.04, 1.65, 6.59], [13.21, 0.05, 10.68], [6.38, 1.39, 10.09], [5.14, 7.77, 0.59], [12.25, 9.28, 8.81], [12.9, 6.75, 6.53], [12.55, 0.16, 3.4], [2.7, 0.12, 8.8], [10.91, 5.46, 9.54], [4.65, 10.76, 8.49], [8.59, 3.54, 12.35], [13.74, 6.42, 11.73], [0.68, 4.8, 2.0], [0.94, 3.55, 9.72], [4.75, 3.99, 10.41], [11.08, 11.46, 0.31], [8.33, 9.71, 8.15], [10.24, 10.29, 3.98], [1.36, 4.5, 5.88], [7.2, 11.16, 1.38], [11.1, 1.12, 13.78], [13.75, 10.91, 3.22], [1.48, 11.36, 10.5], [12.65, 7.29, 4.12], [0.28, 12.98, 13.81], [6.58, 10.25, 11.98], [7.45, 4.82, 2.4]]}}, "density": {"method": "The volume that VASP's r²SCAN+rVV10 gave after the learned potential's quench.", "known_error": "It was about 4% under the measured density in 32 chalcogenide glasses and films.", "g_per_cm3": 4.31}, "thermal_conductivity": {"method": "Calculated by the harmonic theory of Allen and Feldman, in r²SCAN+rVV10 without spin, by our plane-wave PAW DFT code. That relaxed the cell's atoms again at its volume, to 0.003 eV/Å, and found its force constants by perturbation theory, at 420 eV and Γ. They were interpolated to 4×4×4 wavevectors. The long-ranged forces of the Born charges are left out in this cell, where the filled and empty levels at that k-point, which may be a defect's, lie within 0.5 eV, and the levels there are smeared by 0.05 eV. A mode's diffusivity sums its couplings to the others by the heat flux, and we gave that sum's delta function a Gaussian's standard deviation of 0.46 meV, which is four spacings of the lower half of the modes. The modes have Bose–Einstein statistics, and the structure is frozen at every temperature. Anharmonicity, the long free paths of sound waves, any electrons' heat and a film's interfaces are left out.", "known_error": "It usually reads low, and it failed its check on changes. For about 35 chalcogenide glasses and films at room temperature, it gave a median of about 0.75 of the measured value, and 0.6 to 1.15 for eight in ten. Most bulk selenides read about 0.7, as did Ge₂Sb₂Te₅, the best-measured film, while one laboratory's films and two Te-rich glasses mostly read high. It followed the changes among bulk Ge–Ga–Se glasses, but among like tellurides it did worse than assuming none. Other temperatures are unchecked, and many such glasses soften or crystallise below 600 K.", "at_300_k_w_per_m_k": 0.192, "along_x_y_and_z_at_300_k_w_per_m_k": [0.182, 0.235, 0.159], "by_temperature_w_per_m_k": {"100 K": 0.169, "150 K": 0.182, "200 K": 0.187, "250 K": 0.19, "300 K": 0.192, "400 K": 0.194, "500 K": 0.195, "600 K": 0.195}}, "run_times": ["r²SCAN+rVV10 relaxation, perturbation theory and Allen–Feldman sums in our DFT code (102 atoms): 2,973 s on 16 vCPUs (AMD EPYC)."]}